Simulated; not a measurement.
{"formula": "Li4Y3SbSe8", "space_group": "R-3m", "property": "relaxed structure and formation energy", "method": {"name": "r²SCAN", "program": "dft", "known_error": "On compounds other than oxides and halides in our tests, it missed measured formation enthalpies by 0.06 eV per atom and volumes by 1.6% on average. Its competing phases and elements may have used any of our builds. Put on one zero, their energies agreed within 0.13 meV per atom in nine of ten, but about one magnetic run in fifty ended in another state."}, "notes": ["A learned potential took the relaxation's first steps, and DFT finished it. No distortion of lower symmetry was looked for, except any that an order of spins or orbitals brings, so the crystal may be unstable against one.", "The values with spin–orbit coupling rest on a further run, with no atom moved. All the others leave it out.", "The hull is built from a list of measured and predicted phases of these elements, in the same method. Most of those were relaxed by a learned potential and then loosely by DFT, which in a few left the potential's cell as it was.", "In our tests the cohesive energies of 22 transition metals missed by 0.4 eV per atom on average, and a compound carries its elements' errors in proportion.", "A label such as Li1 counts that element's sites, in the structure's order.", "Our list of phases has no other structure of this formula, so none was compared.", "The gap in r²SCAN is typically 20 to 30% too narrow, by our tests."], "caution": "Some of these results are doubtful; see the notes after them.", "values": {"formation_energy_eV_per_atom": -1.644, "energy_above_hull_meV_per_atom": 7, "cohesive_energy_eV_per_atom": 4.23, "band_gap_eV": 1.84, "density_g_per_cm3": 4.68, "volume_Å3_per_atom": 23.25, "magnetic_order": "none", "formation_energy_with_spin_orbit_eV_per_atom": -1.641, "band_gap_with_spin_orbit_eV": 1.83, "dimensions_of_bonding": 3, "is_polar": false, "nearest_neighbours_Å": {"Li–Se": 2.84, "Sb–Se": 2.86, "Y–Se": 2.86}, "neighbours": {"Li1": "6 Se at 2.85 Å [LiSe₆ octahedron]", "Li2": "6 Se (4 at 2.84 and 2 at 2.85 Å) [LiSe₆ octahedron]", "Y": "6 Se at 2.86 Å [YSe₆ octahedron]", "Sb": "6 Se at 2.86 Å [SbSe₆ octahedron]", "Se1": "3 Li at 2.85 Å and 3 Y at 2.86 Å", "Se2": "3 Li (2 at 2.84 and 1 at 2.85 Å), 1 Sb at 2.86 Å and 2 Y at 2.86 Å"}, "lowest_mixture_of_other_formulas": [{"formula": "LiYSe2", "space_group": "R-3m", "share_of_atoms": 0.75, "formation_energy_eV_per_atom": -1.961, "structure_is_from": "the Materials Project"}, {"formula": "LiSbSe2", "space_group": "C2/c", "share_of_atoms": 0.25, "formation_energy_eV_per_atom": -0.718, "structure_is_by_analogy": true}], "energy_above_that_mixture_meV_per_atom": 7}, "structure": {"cell": {"a": 8.134, "c": 19.474}, "sites": [["Li", "3a", 0, 0, 0], ["Li", "9e", 0.5, 0, 0], ["Y", "9d", 0.5, 0, 0.5], ["Sb", "3b", 0, 0, 0.5], ["Se", "6c", 0, 0, 0.2504], ["Se", "18h", 0.1666, 0.8334, 0.5842]], "relaxed_in": "r²SCAN", "before_relaxation": {"source": "a calculated one from the Alexandria database", "space_group": "R-3m", "cell": {"a": 8.157, "c": 19.513}, "sites": [["Li", "3a", 0, 0, 0], ["Li", "9e", 0.5, 0, 0], ["Y", "9d", 0.5, 0, 0.5], ["Sb", "3b", 0, 0, 0.5], ["Se", "6c", 0, 0, 0.2509], ["Se", "18h", 0.1666, 0.8334, 0.5849]]}}, "notes_on_the_results": {"notes": ["Through its 6 Se, Li1 shares edges with 6 Li and 6 Y, and corners with 6 Sb. Through its 6 Se, Li2 shares edges with 6 Li, 4 Y and 2 Sb, and corners with 6 Y. Through its 6 Se, Y shares edges with 6 Li, 4 Y and 2 Sb, and corners with 6 Li. Through its 6 Se, Sb shares edges with 6 Li and 6 Y, and corners with 6 Li.", "The formation energy is relative to bcc Li, hcp Y (ferromagnetic in r²SCAN, unlike the real metal; the moments lower that metal by about 40 meV per Y atom), rhombohedral Sb and trigonal Se.", "No moments survive from a start with parallel spins.", "Whether the band gap is direct is left open, since the calculated cell is nearly 4 copies of a smaller one, whose bands it folds together."]}, "run_times": {"relaxation_and_ground_state": ["The learned potential PET-MAD, first guess at the structure, which DFT may not use (16 atoms): 17 s on 4 vCPUs (Intel Xeon).", "r²SCAN single point, 3 runs (16 atoms): from 8 s (16 k-points) to 23 s (3×3×3 k-mesh, spin-polarised) on 4 vCPUs, summing to 40 s.", "r²SCAN relaxation (16 atoms, 3×3×3 k-mesh, 5 steps): 20 s on 4 vCPUs (Intel Xeon).", "r²SCAN single point with band energies, 2 runs (16 atoms, 3×3×3 k-mesh): 17 s (bands at 8 k-points) and 32 s (bands at 35 k-points) on 4 vCPUs (Intel Xeon).", "r²SCAN single point with band energies (16 atoms, 3×3×3 k-mesh, bands at 45 k-points): 8 s on 16 vCPUs (Intel Xeon).", "r²SCAN+SOC single point with band energies (16 atoms, 16 k-points, bands at 8 k-points): 10 s on 16 vCPUs (Intel Xeon).", "Together these used 13 vCPU-minutes."]}}